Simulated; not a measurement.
{"formula": "MgNi2O4", "space_group": "Cm", "property": "magnetic ground state among collinear orders", "method": {"name": "r²SCAN+U (U = 2.4 eV on Ni)", "program": "dft", "known_error": "On oxides and halides with a U in our tests, it told rightly whether a magnet has a net moment or is an antiferromagnet in 158 of 184, missed measured ordered moments by 0.3 μB on average, and gave an order to 10 of 11 that really have none. Its competing phases and elements may have used any of our builds. Put on one zero, their energies agreed within 0.13 meV per atom in nine of ten, but about one magnetic run in fifty ended in another state."}, "notes": ["The moments are spins alone, and a site's is that within a sphere whose radius is about 0.4 of its atom's shortest bond.", "A label such as Ni2 counts that element's sites, in the structure's order.", "In our tests on oxides of divalent Mn or Ni, the gap in r²SCAN with a U was mostly too narrow, by up to 1.8 eV.", "With a U, an order of the d orbitals can distort a crystal far more than it really does."], "caution": "Some of these results are doubtful; see the notes after them.", "values": {"magnetic_order": "ferrimagnetic", "kind_of_order_is_decided_in_this_method": true, "net_moment_μB_per_formula_unit": 0.0, "site_moments_μB": {"Ni2": 1.67, "Ni3": -0.98, "Ni1": -0.09, "O1": -0.14, "O4": -0.04, "O5": 0.03, "O2": 0.09, "O6": 0.09, "O3": 0.15}, "list_of_orders": [{"order": "the ground state's order (spins opposed in none of the Ni3–Ni3 pairs at 2.88 Å, all of the Ni2–Ni3 pairs at 3.32 Å, all at 3.38 Å and all at 3.52 Å)", "energy_meV_per_magnetic_atom": -15.0}, {"order": "spins opposed in none of the Ni3–Ni3 pairs at 2.88 Å, none of the Ni2–Ni3 pairs at 3.32 Å, all at 3.38 Å and all at 3.52 Å", "energy_meV_per_magnetic_atom": -12.9}, {"order": "spins opposed in none of the Ni3–Ni3 pairs at 2.88 Å, all of the Ni2–Ni3 pairs at 3.32 Å, none at 3.38 Å and all at 3.52 Å", "energy_meV_per_magnetic_atom": -10.0}, {"order": "spins opposed in all of the Ni3–Ni3 pairs at 2.88 Å, none of the Ni2–Ni3 pairs at 3.32 Å, half at 3.38 Å and all at 3.52 Å", "energy_meV_per_magnetic_atom": -7.7}, {"order": "parallel spins", "energy_meV_per_magnetic_atom": 0}]}, "structure": {"cell": {"a": 10.057, "b": 5.781, "c": 5.823, "beta": 125.26}, "sites": [["Mg", "2a", 0, 0, 0], ["Mg", "2a", 0.3778, 0, 0.1528], ["Ni", "2a", 0.0017, 0, 0.4996], ["Ni", "2a", 0.6225, 0, 0.8559], ["Ni", "4b", 0.2493, 0.249, 0.5002], ["O", "2a", 0.2309, 0, 0.7374], ["O", "2a", 0.2434, 0, 0.2898], ["O", "2a", 0.7547, 0, 0.7121], ["O", "2a", 0.7732, 0, 0.2621], ["O", "4b", 0.0182, 0.226, 0.2845], ["O", "4b", 0.4826, 0.2719, 0.7119]], "relaxed_in": "r²SCAN+U (U = 2.4 eV on Ni)", "starting_structure": "a calculated one from the Alexandria database"}, "ground_state": {"method": "r²SCAN+U", "program": "dft", "energy_above_hull_meV_per_atom": 54}, "notes_on_the_results": {"notes": ["By their coarse meshes of k-points, the list's energies can be several meV off.", "The crystal's relaxation began in space group R3m with 14 atoms in the primitive cell, and didn't keep that symmetry.", "Another structure of this formula, one from our own calculations in space group Imma, lies 50 meV per atom below the crystal.", "Spins are parallel out to 2.90 Å, and opposed in all of the Ni2–Ni3 pairs at 3.33 Å and in all at 3.39 Å.", "This is the lowest state found from 11 collinear starts. The list's distances and energies, per magnetic atom, are from rougher runs with fewer k-points, on the structure relaxed from parallel spins. With the two compared states relaxed and with the full k-points, this state lies 15.7 meV per magnetic atom below parallel spins. The list leaves out further states, from −9.6 up. The atoms that count as magnetic here are 3/4 of the Ni.", "The electrons with a U may settle in several states, and this is the lowest that a search found in this cell. The orbitals with a U have less symmetry than the starting structure, and the atoms were free to follow."]}}